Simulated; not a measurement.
{"formula": "Sc3MgIn4", "space_group": "I4/mmm", "property": "electric field gradients and quadrupole couplings", "method": {"name": "r²SCAN", "program": "dft", "known_error": "In our tests on 74 crystals, none a known magnet or with a U, 83 quadrupole couplings lay typically 10% from the measured ones, but small ones can be far off, and in four salts with nearly degenerate d orbitals Fe's Mössbauer splittings were mostly 1.6 to 3 times too large."}, "notes": ["The gradients are for atoms at rest. Vzz is the tensor's principal value of largest size. A coupling is the size of eQVzz/h, for the isotope's tabulated quadrupole moment Q (Stone, IAEA, INDC(NDS)-0833, 2021). A site's number counts its element's sites in the structure's order.", "Spin–orbit coupling is left out, which can move the gradients at and beside In. In our tests it moved some heavy elements' by next to nothing, and Bi's in Bi₂Se₃ by over half.", "The gradients are those of the magnetic state, whose order, uneven filling of the orbitals or slight distortion can give a site a gradient or an asymmetry that the structure's symmetry forbids. Where it makes a site's atoms differ, the largest is given. An NQR line leaves out the hyperfine field of that order, which would split it.", "The remaining notes are on the crystal's structure and ground state.", "r²SCAN can give a metal moments that are too large, or that the real one lacks, and can choose the wrong order."], "caution": "Some of these results are doubtful; see the notes after them.", "values": {"sites": {"Sc1": {"Vzz_1e21_V_per_m2": -1.16, "asymmetry": 0.0, "isotope": "45Sc", "quadrupole_coupling_size_MHz": 6.18, "highest_NQR_line_MHz": 1.32}, "Sc2": {"Vzz_1e21_V_per_m2": 1.33, "asymmetry": 0.0, "isotope": "45Sc", "quadrupole_coupling_size_MHz": 7.06, "highest_NQR_line_MHz": 1.51}, "Mg": {"Vzz_1e21_V_per_m2": 0.76, "asymmetry": 0.0, "isotope": "25Mg", "quadrupole_coupling_size_MHz": 3.67, "highest_NQR_line_MHz": 1.1}, "In": {"Vzz_1e21_V_per_m2": -12.5, "asymmetry": 0.65, "Vzz_axis": "along c", "isotope": "115In", "quadrupole_coupling_size_MHz": 233, "highest_NQR_line_MHz": 37.4}}}, "structure": {"cell": {"a": 4.494, "c": 17.522}, "sites": [["Sc", "2a", 0, 0, 0], ["Sc", "4e", 0, 0, 0.2453], ["Mg", "2b", 0, 0, 0.5], ["In", "8g", 0, 0.5, 0.1241]], "relaxed_in": "r²SCAN", "starting_structure": "a calculated one from the Alexandria database"}, "ground_state": {"method": "r²SCAN", "program": "dft", "energy_above_hull_meV_per_atom": 23, "magnetic_order": "ferromagnetic", "kind_of_order_is_decided_in_this_method": false}, "notes_on_the_results": {"notes": ["By Löwdin's projections, In's p orbital along the axis of Vzz holds 1.08 electrons, and the two across it 0.77 each on average. These counts move charge from anions to cations, so they compare only between sites with like neighbours, and to about 0.03 electron. In our tests such counts followed large changes of a gradient, but not always those of about 10%.", "At Sc1, Sc2 and Mg, a coarser mesh of k-points may change the gradient by up to a quarter, or by 0.04 × 10²¹ V/m² where it is small.", "The remaining notes are on the crystal's structure and ground state.", "The magnetic order is undecided, since the lowest states are too close to rank with confidence."]}, "run_times": {"this_property": ["r²SCAN single point with electric field gradients, 2 runs (8 atoms, spin-polarised): 22 s (1,125 k-points) and 41 s (2,352 k-points) on 16 vCPUs (AMD EPYC).", "r²SCAN single point (8 atoms, 512 k-points, spin-polarised): 79 s on 4 vCPUs (AMD EPYC).", "Together these used 22 vCPU-minutes."]}}